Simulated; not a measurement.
{"formula": "CaSbTe2F", "space_group": "P4/nmm", "property": "electric field gradients and quadrupole couplings", "method": {"name": "r²SCAN+rVV10", "program": "dft", "known_error": "These runs use's own PAW data, which differ from the ground state's."}, "notes": ["The gradients are for atoms at rest. Vzz is the tensor's principal value of largest size. A coupling is the size of eQVzz/h, for the isotope's tabulated quadrupole moment Q (Stone, IAEA, INDC(NDS)-0833, 2021). A site's number counts its element's sites in the structure's order.", "Spin–orbit coupling is left out, which can move the gradients at and beside Sb and Te. In our tests it moved some heavy elements' by next to nothing, and Bi's in Bi₂Se₃ by over half."], "caution": "Some of these results are doubtful; see the notes after them.", "values": {"sites": {"Ca": {"Vzz_1e21_V_per_m2": 1.9, "asymmetry": 0.0, "isotope": "43Ca", "quadrupole_coupling_size_MHz": 1.87, "highest_NQR_line_MHz": 0.401}, "Sb": {"Vzz_1e21_V_per_m2": -3.48, "asymmetry": 0.0, "Vzz_axis": "along c (towards a neighbouring Te)", "isotope": "121Sb", "quadrupole_coupling_size_MHz": 45.7, "highest_NQR_line_MHz": 13.7}, "Te1": {"Vzz_1e21_V_per_m2": -46.2, "asymmetry": 0.0}, "Te2": {"Vzz_1e21_V_per_m2": 51.2, "asymmetry": 0.0}, "F": {"Vzz_1e21_V_per_m2": -1.5, "asymmetry": 0.0}}}, "structure": {"origin_choice": 2, "cell": {"a": 4.192, "c": 15.173}, "sites": [["Ca", "2c", 0.25, 0.25, 0.0797], ["Sb", "2c", 0.25, 0.25, 0.6404], ["Te", "2c", 0.25, 0.25, 0.3959], ["Te", "2c", 0.25, 0.25, 0.8222], ["F", "2a", 0.75, 0.25, 0]], "relaxed_in": "r²SCAN+rVV10", "starting_structure": "a guess, made by putting other elements into a structure that a learned potential had relaxed, and scaling its cell"}, "ground_state": {"method": "r²SCAN+rVV10", "program": "dft", "energy_above_hull_meV_per_atom": 77, "magnetic_order": "none"}, "notes_on_the_results": {"notes": ["By Löwdin's projections in the DFT code, Sb's p orbital along the axis of Vzz holds 0.92 electrons, and the two across it 0.94 each on average. These counts move charge from anions to cations, so they compare only between sites with like neighbours, and to about 0.03 electron. In our tests an imbalance of under 0.2 electron followed the gradient poorly.", "At Ca, Te1, Te2 and F, a coarser mesh of k-points may change the gradient by up to a quarter, or by 0.04 × 10²¹ V/m² where it is small.", "The remaining notes are on the crystal's structure and ground state.", "The ground state's bands, in r²SCAN+rVV10, touch or overlap only slightly, and that functional can close a real gap."]}, "run_times": {"this_property": ["r²SCAN+rVV10 single point with electric field gradients (10 atoms, 1,536 k-points): 99 s on 4 vCPUs (Intel Xeon).", "r²SCAN+rVV10 single point with electric field gradients on a coarser k-mesh as a check (10 atoms, 726 k-points): 45 s on 4 vCPUs (Intel Xeon).", "r²SCAN+rVV10 single point (10 atoms, 243 k-points): 22 s on 4 vCPUs (AMD EPYC).", "Together these used 11 vCPU-minutes."]}}